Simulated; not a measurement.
{"formula": "C9H13ClN2O2", "space_group": "P-1", "property": "spin–orbit splittings at the band edges", "method": {"name": "r²SCAN with spin–orbit coupling", "program": "dft", "known_error": "In our tests on 11 semiconductors with no atom heavier than tellurium, r²SCAN's split-off energies were typically 5% under the measured ones (in Carrier and Wei, arXiv:cond-mat/0403409), while its gaps are usually too narrow, and its spin splittings have had only one test against measurement (Sakano et al., arXiv:1205.3005)."}, "notes": ["The bands, and so the gap, were made self-consistent with spin–orbit coupling, with no atom moved.", "The crystal has an inversion, which with time reversal keeps every level twofold, so no band's spins are split.", "Coordinates of k are in the reciprocal axes of the conventional cell."], "caution": "The crystal's structure or ground state is in some doubt; see the notes after the results.", "structure": {"cell": {"a": 6.57, "b": 8.468, "c": 9.714, "alpha": 104.99, "beta": 100.01, "gamma": 99.15}, "sites": [["C", "2i", 0.1243, 0.2777, 0.274], ["C", "2i", 0.1532, 0.2254, 0.3975], ["C", "2i", 0.1658, 0.4471, 0.2816], ["C", "2i", 0.2255, 0.3462, 0.5353], ["C", "2i", 0.2401, 0.5725, 0.4152], ["C", "2i", 0.254, 0.3031, 0.6672], ["C", "2i", 0.2704, 0.5189, 0.544], ["C", "2i", 0.3221, 0.4243, 0.8], ["C", "2i", 0.3672, 0.5916, 0.8027], ["H", "2i", 0.0663, 0.1866, 0.1673], ["H", "2i", 0.1204, 0.0936, 0.3905], ["H", "2i", 0.1445, 0.1204, 0.9343], ["H", "2i", 0.1382, 0.4837, 0.1819], ["H", "2i", 0.2214, 0.1718, 0.6617], ["H", "2i", 0.2432, 0.7653, 0.3263], ["H", "2i", 0.2488, -0.0008, 0.0045], ["H", "2i", 0.3191, 0.8294, 0.5163], ["H", "2i", 0.34, 0.3924, 0.9017], ["H", "2i", 0.3564, 0.0063, 0.8053], ["H", "2i", 0.38, 0.7618, 0.6906], ["H", "2i", 0.4246, 0.6949, 0.9023], ["H", "2i", 0.431, 0.9766, 0.2422], ["O", "2i", 0.2787, 0.0844, 0.9549], ["O", "2i", 0.4209, 0.9637, 0.7212], ["N", "2i", 0.283, 0.7361, 0.4211], ["N", "2i", 0.3418, 0.633, 0.679], ["Cl", "2i", 0.147, 0.8072, 0.1055]], "relaxed_in": "r²SCAN+rVV10", "starting_structure": "a measured one from the Crystallography Open Database"}, "values": {"r²SCAN_gap_without_the_coupling_eV": 1.98, "r²SCAN_gap_with_the_coupling_eV": 1.98, "valence_top_at": "zone-boundary point k = (0, 0.5, −0.5)", "conduction_bottom_at": "near k = (0.48, −0.43, 0.22)", "valence_spin_splitting_meV": 0, "valence_spin_splitting_coefficient_α_eV_Å": 0, "conduction_spin_splitting_meV": 0, "conduction_spin_splitting_coefficient_α_eV_Å": 0}, "ground_state": {"method": "r²SCAN+rVV10", "program": "dft", "energy_above_hull_meV_per_atom": 134, "magnetic_order": "none"}, "notes_on_the_results": {"notes": ["Without the coupling, neither edge is a threefold level that lies clear of the other bands, so no split-off energy is given.", "The remaining notes are on the crystal's structure and ground state.", "Its volume ends 5% smaller than in the measured structure from which it began. The calculation leaves out thermal and zero-point expansion.", "In our tests on crystals of molecules, so narrow a gap in r²SCAN+rVV10 was typically 25 to 40% narrower than HSE06's, which may itself be too narrow."]}, "run_times": {"this_property": ["r²SCAN single point, 2 runs (54 atoms): 11 s (24 k-points) and 20 s (96 k-points) on 16 vCPUs (Intel Xeon).", "r²SCAN single point with band energies, 2 runs (54 atoms, 24 k-points): 11 s (bands at 52 k-points) and 35 s (bands at 118 k-points) on 16 vCPUs.", "r²SCAN+SOC single point with band energies (54 atoms, 24 k-points, with a search for the band edges over many further k-points): 80 s on 16 vCPUs (Intel Xeon).", "Together these used 42 vCPU-minutes."]}}